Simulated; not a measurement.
{"formula": "MgSbF6", "space_group": "R-3", "property": "Bader charges", "method": {"name": "r²SCAN, with Bader's analysis of the density", "program": "our DFT code", "known_error": "In our tests on over 100 crystals, our DFT code's and VASP's mean charges of an element differed by 0.01 e in the median, and by about 0.3 e at most, in perchlorates, where our DFT code's match a calculation with all the electrons."}, "notes": ["A Bader charge is not an oxidation state: in a salt it's usually smaller, and in an alloy it also counts how the atoms share the space.", "Our own script averages the atoms' charges, and gives any maximum of the density on a bond between two like atoms of a non-metal or metalloid to those atoms.", "The values leave out spin–orbit coupling.", "The remaining notes are on the crystal's structure and ground state.", "r²SCAN can choose the wrong magnetic order, or give one to a crystal that really has none."], "caution": "The crystal's structure or ground state is in some doubt; see the notes after the results.", "values": {"mean_charges_e": {"Mg": 1.8, "Sb": 2.84, "F": -0.77}, "mean_basin_volumes_Å3": {"Mg": 4.5, "Sb": 11.4, "F": 15.8}}, "structure": {"cell": {"a": 5.231, "c": 14.037}, "sites": [["Mg", "3a", 0, 0, 0], ["Sb", "3b", 0, 0, 0.5], ["F", "18f", 0.0051, 0.3812, 0.749]], "relaxed_in": "r²SCAN", "starting_structure": "a calculated one from the Materials Project"}, "ground_state": {"method": "r²SCAN", "program": "our DFT code", "energy_above_hull_meV_per_atom": 132, "magnetic_order": "antiferromagnetic"}, "notes_on_the_results": {"notes": ["The remaining notes are on the crystal's structure and ground state.", "In r²SCAN, a gap as narrow as this crystal's is often half the real one, or less.", "By the formula's charges, its Sb has a partly filled s shell, so in the real crystal those ions may split into two valences, and have no moments. In our tests the lowest forms of BaBiO₃, SrBiO₃ and BiO₂ had two Bi sites and no moments."]}, "run_times": {"this_property": ["Our DFT code, r²SCAN single point with Bader charges (16 atoms, 400 k-points, spin-polarised): 72 s on 16 vCPUs (AMD EPYC)."]}}